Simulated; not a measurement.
{"material": "amorphous Cu₇₂Nb₂₈", "nominal_atomic_percent": {"Cu": 72.0, "Nb": 28.0}, "how_its_cells_were_made": "The learned potential PET-MAD-S 1.6 cooled 6 melts of about 100 atoms (starting temperature 1700 to 1900 K) at 13 to 15 K/ps, with its pressure corrected to DFT's, to 45% of their starting temperature, and then to 300 K in a few ps. VASP, in r²SCAN at one k-point, without spin, then relaxed each glass's atoms and volume at 0 K. So fast a quench leaves more disorder than a real glass has, and the composition may really crystallise or unmix.", "caution": "Some of these results are doubtful; see the notes after them.", "cell": "Number 4 of 6. One cell's values scatter about the glass's.", "atoms_in_the_cell": {"Cu": 72, "Nb": 28}, "structure": {"method": "A learned potential's quench, relaxed in r²SCAN by VASP.", "cubic_cell_side_angstrom": 11.093, "positions_angstrom": {"Cu": [[2.66, 9.94, 0.74], [8.95, 6.98, 5.61], [5.18, 6.73, 9.23], [1.95, 7.64, 0.68], [4.74, 7.1, 0.97], [10.15, 2.32, 3.55], [1.0, 2.65, 2.24], [8.04, 8.93, 4.25], [3.87, 8.11, 5.67], [8.49, 3.93, 2.52], [6.36, 7.44, 5.2], [6.53, 5.44, 1.97], [10.81, 0.63, 10.54], [4.92, 2.61, 0.03], [3.14, 6.01, 10.47], [11.07, 6.38, 4.38], [0.26, 8.03, 6.44], [9.47, 7.72, 7.9], [3.39, 2.47, 2.26], [5.44, 8.25, 7.44], [10.76, 4.78, 2.56], [11.07, 6.1, 0.15], [1.61, 10.28, 9.67], [8.92, 5.75, 1.02], [8.19, 4.26, 6.88], [0.5, 3.77, 4.97], [9.15, 9.33, 1.99], [9.69, 1.34, 5.74], [4.07, 4.68, 1.7], [10.4, 8.73, 4.16], [2.49, 0.26, 2.87], [9.41, 4.53, 4.77], [0.1, 9.36, 0.32], [7.53, 8.27, 9.16], [2.26, 6.13, 5.3], [5.67, 9.63, 4.84], [9.38, 7.83, 10.73], [1.14, 9.27, 2.52], [1.86, 1.05, 0.54], [7.93, 1.74, 7.32], [1.94, 6.9, 2.92], [7.93, 10.67, 8.5], [2.19, 4.5, 3.46], [6.26, 2.17, 9.08], [7.13, 6.47, 10.72], [9.74, 9.93, 6.3], [1.74, 8.54, 4.72], [6.47, 7.89, 2.69], [2.59, 3.24, 0.03], [4.45, 0.52, 1.44], [7.2, 8.74, 0.5], [9.25, 11.07, 3.7], [2.34, 2.12, 4.49], [3.53, 9.68, 7.88], [3.46, 8.48, 9.98], [1.73, 5.07, 1.21], [3.22, 10.4, 5.28], [8.88, 10.29, 10.84], [7.57, 8.96, 6.73], [5.34, 4.96, 10.89], [6.63, 4.69, 8.76], [5.65, 9.68, 9.35], [10.31, 9.64, 9.01], [11.09, 0.3, 1.96], [8.68, 6.66, 3.22], [7.32, 6.53, 7.37], [0.81, 1.84, 6.43], [10.71, 7.42, 2.04], [5.01, 9.47, 0.58], [7.58, 11.05, 5.46], [10.24, 0.65, 8.01], [8.77, 1.62, 9.75]], "Nb": [[3.91, 0.64, 9.78], [7.65, 3.65, 11.0], [5.66, 3.06, 6.75], [1.16, 4.74, 9.36], [8.71, 1.37, 1.48], [1.58, 1.93, 9.04], [5.58, 0.1, 7.09], [2.4, 3.95, 6.75], [0.65, 11.06, 4.6], [7.49, 2.34, 4.54], [9.27, 5.44, 9.36], [3.92, 9.05, 2.95], [6.19, 2.58, 2.22], [10.95, 5.58, 6.96], [4.9, 1.05, 4.25], [4.81, 5.7, 6.64], [4.42, 6.41, 3.63], [3.97, 3.9, 8.91], [6.72, 10.68, 2.56], [0.74, 7.55, 9.23], [4.55, 3.79, 4.35], [2.71, 6.82, 7.83], [3.42, 1.4, 6.92], [10.5, 3.36, 0.12], [1.23, 10.38, 7.12], [6.91, 5.04, 4.61], [10.32, 3.21, 8.0], [6.62, 0.51, 10.99]]}}, "density": {"method": "The volume that VASP's r²SCAN gave after the learned potential's quench.", "known_error": "Against 31 measured amorphous metals it was 3% high on average, and its root-mean-square error in a change was 9%.", "g_per_cm3": 8.73}, "resistivity": {"method": "Calculated by the Kubo–Greenwood formula, in r²SCAN without spin, by our plane-wave PAW DFT code, at 500 eV on a shifted 3×3×3 mesh. The formula's delta function is broadened to a half-width of 0.1 eV at 1/e of its height. The conductivity is averaged over the axes. The structure is VASP's relaxed one, with no thermal motion, so the temperature enters only by the Fermi function. Spin–orbit coupling, localisation beyond the cell, and a real sample's impurities, voids and surfaces are left out.", "known_error": "It narrowly missed our bar on 93 measured amorphous metals with under 40% of Mn, Fe and Co. It was about 10% low on average, and the root-mean-square error of the logarithm was 26% (32% among films), against 53% for one constant. By a split made afterwards, the 71 that are based on transition metals give 21% against 28%, with 83% of clearly different pairs in the right order, where our bar is 85%. All ten that measure over 300 µΩ cm came out at 0.4 to 0.7 of that. Only one of the 93 held nitrogen, and none was a boride or phosphide of an early transition metal.", "at_300_k_microohm_cm": 123.0, "at_other_broadenings_microohm_cm": {"0.05 eV": 131.0, "0.2 eV": 118.0, "0.4 eV": 119.0}, "notes_on_the_results": {"cautions": ["Among the checked alloys that were calculated at 100 to 200 µΩ cm, one constant did as well as this method (22%), so a small difference from another such alloy may not be real."]}}, "density_of_states": {"method": "Our sums over the same levels, in r²SCAN without spin, by our plane-wave PAW DFT code, each broadened by exp(−x²/s²) with s = 0.15 eV, and counting both spins.", "known_error": "It wasn't checked against measurements. A measured Sommerfeld coefficient is larger than the bare one, by the electrons' coupling to vibrations and spins.", "at_the_fermi_level_per_ev_and_atom": 0.6}, "notes_on_the_results": {"caution": ["Some or all of this alloy's cells have partly unmixed, into domains about as wide as a cell. So the values can depend on the cell's size, and needn't be a uniform glass's."]}, "run_times": ["r²SCAN ground state and Kubo–Greenwood sums in our DFT code (100 atoms): 270 s on 16 vCPUs (AMD EPYC)."]}